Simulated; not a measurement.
{"formula": "Hf4C2AsTe", "space_group": "P-6m2", "property": "optical response and colour of a metal", "method": {"name": "r²SCAN", "program": "dft", "known_error": "In our tests on 21 metals, its reflectance near 633 nm missed the measured one by 4 percentage points in the median, but by 19 to 28 in copper, TiN and AuAl₂, and in an earlier test by 38 in VN."}, "notes": ["The spectrum is that of independent particles, without local fields or spin–orbit coupling. The free electrons' damping isn't calculated, but taken as 0.1 eV. The transitions between bands are smeared by 0.1 eV, and their lifetimes, which would smooth peaks and dips, are left out.", "A reflectance is a flat surface's at normal incidence, and the colour is that of its mirror reflection in daylight. They and ε are means over polarisations. The film is free-standing and has that mean ε, and the sunlight is AM1.5G. The sphere is far smaller than the wavelength, and a value for a range is a mean over photon energy. The dip is the lowest clear local minimum from 390 to 750 nm, and its place is only rough.", "The lowest plasmon is taken as the first energy at which ε₁ rises through zero with an ε₂ under 2, or under 5 if that zero is sharp. The strongest peak of energy loss can lie far higher. Over 8 eV ε₁ often grazes zero, so the plasmon can be many eV wide, and another zero could have counted. Its energy hasn't been tested against measurement."], "structure": {"cell": {"a": 3.475, "c": 12.736}, "sites": [["Hf", "2g", 0, 0, 0.3325], ["Hf", "2h", "1/3", "2/3", 0.1445], ["C", "2i", "2/3", "1/3", 0.2402], ["As", "1a", 0, 0, 0], ["Te", "1d", "1/3", "2/3", 0.5]], "relaxed_in": "r²SCAN", "starting_structure": "a calculated one from the Open Quantum Materials Database"}, "values": {"unscreened_plasma_energy_of_free_electrons_eV": 3.61, "least_unscreened_plasma_energy_over_polarisations_eV": 2.06, "polarisation_of_plasmon_and_onset": "across c", "lowest_plasmon_eV": 19.86, "interband_onset_eV": null, "reflectance_percent": {"450 nm": 33, "550 nm": 46, "633 nm": 51, "650 nm": 51}, "permittivity_at_633_nm": {"ε1": 0.5, "ε2": 17}, "dip_in_reflectance": {"wavelength_nm": 430, "reflectance_percent": 33}, "interband_ε2": {"0.5 eV": 40, "0.75 eV": 19, "1 eV": 23, "1.25 eV": 24, "1.5 eV": 23, "2 eV": 16, "3 eV": 9.2, "5 eV": 10}, "colour_CIELAB": {"L*": 74, "a*": 0, "b*": 14, "C*": 14}, "sunlight_absorbed_by_an_opaque_piece_percent": 50, "daylight_through_a_10_nm_film_percent": 35, "width_of_hyperbolic_range_eV": 0.0, "absorption_of_a_small_sphere_in_water_um2_per_um3": {"400 to 700 nm": 18, "700 to 1350 nm": 5.4}, "mean_interband_ε2_from_800_to_2500_nm": 24}, "ground_state": {"method": "r²SCAN", "program": "dft", "energy_above_hull_meV_per_atom": 48, "magnetic_order": "none"}, "notes_on_the_results": {"notes": ["The free electrons' plasma energy is 3.61 eV (4.2 across c and 2.1 along c). The plasmon is given for light polarised across c, where the crystal conducts best. That polarisation's ε₁ first rises through zero at 0.88 eV, but with an ε₂ of 22 that is too damped to count as a plasmon. The lowest zero that is sharp, or has little loss, is the plasmon at 19.86 eV.", "Up to 8 eV, the mean ε₂ of the transitions between bands has local peaks of 47 at 0.4 eV, 25 at 1.2 eV and 13 at 4.4 eV. For light polarised across c, the ε₂ of the transitions between bands is already over 1 at 0.3 eV, the lowest energy that is looked at, so no onset is given. A clear window, in which it stays under 1 just above the plasmon, is looked for only where the plasmon lies under 5 eV.", "At 633 nm, by axis, ε is −2.5 + 17i across c and 6.5 + 17i along c. Depending on the polarisation, it reflects 54% across c and 46% along c, a contrast of 8 points.", "Between 0.5 and 5 eV, a small sphere of it in water absorbs with its most prominent peak at 2.53 eV, where its cross-section for each volume is 23 μm² per μm³ and ε is −0.22 + 7.9i for the polarisation that absorbs most. By 5 eV that cross-section has risen further, to 47. The sphere's plasmon needs ε₁ near −3.5 and a small ε₂.", "From 6.86 eV to 8 eV, the highest that is looked at, ε₁ is negative for one polarisation and positive for another, and that is the widest of several such stretches. But to count as hyperbolic it has to be larger in size than ε₂ in both, and no such range is 0.05 eV wide. Within that stretch it comes nearest at 7.99 eV, where ε is 0.92 + 7.4i across c and −2.3 + 9.1i along c."]}, "run_times": {"this_property": ["r²SCAN single point with independent-particle optics (8 atoms, 588 k-points, 133 bands, k·p interpolation between the k-points): 90 s on 4 vCPUs (AMD EPYC)."]}}